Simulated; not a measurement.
{"formula": "Ba2Pd5Ag5", "space_group": "Pmmm", "property": "electric field gradients and quadrupole couplings", "method": {"name": "r²SCAN", "program": "our DFT code", "known_error": "In our tests on 74 crystals, 83 quadrupole couplings of various elements lay typically 10% from the measured ones, and within 25% four times in five, though small ones can be far off."}, "notes": ["The gradients are for atoms at rest. Vzz is the tensor's principal value of largest size. A coupling is the size of eQVzz/h, for the isotope's tabulated quadrupole moment Q (Stone, IAEA, INDC(NDS)-0833, 2021). A site's number counts its element's sites in the structure's order."], "caution": "Some of these results are doubtful; see the notes after them.", "values": {"sites": {"Ba1": {"Vzz_1e21_V_per_m2": 6.62, "asymmetry": 0.68, "Vzz_axis": "along a", "isotope": "137Ba", "quadrupole_coupling_size_MHz": 37.8, "highest_NQR_line_MHz": 20.3}, "Ba2": {"Vzz_1e21_V_per_m2": 6.12, "asymmetry": 0.12, "Vzz_axis": "along a", "isotope": "137Ba", "quadrupole_coupling_size_MHz": 34.9, "highest_NQR_line_MHz": 17.5}, "Pd1": {"Vzz_1e21_V_per_m2": -8.45, "asymmetry": 0.36, "isotope": "105Pd", "quadrupole_coupling_size_MHz": 135, "highest_NQR_line_MHz": 39.5}, "Pd2": {"Vzz_1e21_V_per_m2": -8.64, "asymmetry": 0.45, "isotope": "105Pd", "quadrupole_coupling_size_MHz": 138, "highest_NQR_line_MHz": 39.9}, "Ag1": {"Vzz_1e21_V_per_m2": -13.7, "asymmetry": 0.45}, "Ag2": {"Vzz_1e21_V_per_m2": -12.8, "asymmetry": 0.0}, "Ag3": {"Vzz_1e21_V_per_m2": -13.1, "asymmetry": 0.39}}}, "structure": {"cell": {"a": 4.43, "b": 5.708, "c": 9.849}, "sites": [["Ba", "1a", 0, 0, 0], ["Ba", "1g", 0, 0.5, 0.5], ["Pd", "1d", 0.5, 0, 0.5], ["Pd", "4v", 0.5, 0.2484, 0.2501], ["Ag", "1f", 0.5, 0.5, 0], ["Ag", "2q", 0, 0, 0.3334], ["Ag", "2r", 0, 0.5, 0.173]], "relaxed_in": "r²SCAN", "starting_structure": "a calculated one from the Alexandria database"}, "ground_state": {"method": "r²SCAN", "program": "our DFT code", "energy_above_hull_meV_per_atom": 2, "magnetic_order": "none"}, "notes_on_the_results": {"notes": ["The gradient at Pd1 and Pd2 is what is left of large parts that cancel. In our repeats of gradients over 0.3 × 10²¹ V/m² that passed our other checks, our DFT code's and VASP's sizes differed by over a quarter at 3 of 36 sites of Pd and 12 of 55 of Pt.", "At Pd1, Pd2, Ag1, Ag2 and Ag3, a coarser mesh of k-points may change the gradient by up to a quarter, or by 0.04 × 10²¹ V/m² where it is small."]}, "run_times": {"this_property": ["Our DFT code, r²SCAN single point with electric field gradients, 2 runs (12 atoms): 17 s (360 k-points) and 23 s (770 k-points) on 16 vCPUs (AMD EPYC)."]}}